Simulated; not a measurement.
{"formula": "ThS", "space_group": "Fm-3m", "property": "relaxed structure and ground state", "method": {"name": "PBE", "program": "VASP 6.6.1", "in_general": "The crystal is relaxed with density functional theory in VASP, a plane-wave PAW code, using PBE, a GGA functional, with spin. DFT starts from a learned potential's guess (PET-MAD or PET-OMat) where that lies near the starting structure, and from the starting structure too where the guess goes far. A few collinear magnetic orders are tried wherever a moment survives, and the relaxation keeps the starting symmetry unless such an order lowers it. All this is at 0 K, for perfectly ordered crystals, without zero-point energy, spin–orbit coupling, a Hubbard U or long-range dispersion forces. VASP gives the energies, forces and stresses, and our own optimiser moves the atoms and the cell, with the stress corrected for the finite cutoff."}, "notes": ["Thorium has no stable isotope, so this crystal is radioactive."], "structure": {"cell": {"a": 5.718}, "sites": [["Th", "4a", 0, 0, 0], ["S", "4b", 0.5, 0.5, 0.5]], "relaxed_in": "PBE", "starting_structure": "a measured one from the Crystallography Open Database", "before_relaxation": {"space_group": "Fm-3m", "cell": {"a": 5.671}, "sites": [["Th", "4a", 0, 0, 0], ["S", "4b", 0.5, 0.5, 0.5]]}}, "values": {"volume_Å3_per_atom": 23.37, "density_g_per_cm3": 9.38, "formation_energy_eV_per_atom": -1.845, "band_gap_eV": 0.0, "magnetic_order": "none"}, "measured": ["Measured at an unlisted temperature: a = 5.671 Å (Lovell et al., Journal of Nuclear Materials 39, 303, 1971; COD 1538652). The relaxed volume is 2.5% larger."], "notes_on_the_results": {"notes": ["Relaxed ThS: space group Fm-3m, 2 atoms in the primitive cell, 23.37 Å³ per atom, 9.38 g/cm³", "Neighbours: Th has 6 S at 2.86 Å [ThS₆ octahedron]. S has 6 Th at 2.86 Å.", "Formation energy: −1.845 eV per atom, from fcc Th (space group Fm-3m) and orthorhombic S₈ (space group Fddd).", "Magnetism: no moments. No lower state came from starting with parallel spins. The first, coarse run had moments, which died in the relaxation.", "Band gap (PBE): none, so it is a metal. The density of states at the Fermi level, averaged over about 0.1 eV, is 0.69 per eV per atom."]}, "run_times": {"this_calculation": ["VASP, PBE single point, 3 runs (2 atoms, light settings): from 9 s (5×5×5 k-mesh, spin-polarised) to 19 s (1,024 k-points) on 16 vCPUs (AMD EPYC), summing to 42 s.", "The learned potential PET-OMat, finite-difference Hessian to precondition DFT's relaxation, 3 runs (2 atoms): 9 to 12 s each on 4 vCPUs, summing to 32 s.", "VASP, PBE relaxation, 3 runs (2 atoms): from 15 s (13×13×13 k-mesh, 2 steps) to 46 s (1,024 k-points, spin-polarised, 3 steps) on 16 vCPUs, summing to 95 s.", "VASP, PBE single point with band energies (2 atoms, 1,024 k-points, bands at 96 k-points): 18 s on 16 vCPUs (AMD EPYC).", "Together these used 43 vCPU-minutes."]}}